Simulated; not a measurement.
{"formula": "C3H3BrN2", "space_group": "P2_1/c", "property": "refractive index and optical absorption", "method": {"name": "r²SCAN+rVV10 by independent particles, moved to HSE06's gap, without excitons, local fields, phonons or spin–orbit coupling", "program": "dft", "known_error": "In our tests on three crystals of molecules or rare-gas atoms the refractive index was 6 to 9% too high, partly because their relaxed cells are denser than the measured ones."}, "notes": ["Local fields, which are strong in a molecule or a molecular ion, would lower the index most along its bonds, and can halve the birefringence.", "The onsets rest on HSE06's gap, which is too narrow in such crystals, and leave out excitons, which lower a real edge and so take back much of that error, or reverse it. In our two tests, that gap lay 0.3 and 0.4 eV above the measured edge of absorption.", "Coordinates of k are in the reciprocal axes of the conventional cell.", "The remaining notes are on the crystal's structure and ground state.", "In a crystal of molecules, the gap in r²SCAN+rVV10 was typically 35 to 45% narrower than by G₀W₀ in our tests."], "structure": {"cell": {"a": 3.807, "b": 12.314, "c": 9.811, "beta": 107.21}, "sites": [["C", "4e", -0.0014, 0.2228, 0.0704], ["C", "4e", 0.2253, 0.1259, 0.5141], ["C", "4e", 0.2389, 0.1265, 0.6551], ["H", "4e", 0.0442, 0.2502, 0.3586], ["H", "4e", 0.1273, 0.6436, 0.4415], ["H", "4e", 0.3112, 0.0681, 0.4482], ["N", "4e", 0.0696, 0.2232, 0.4622], ["N", "4e", 0.098, 0.22, 0.6905], ["Br", "4e", 0.4422, 0.0188, 0.791]], "relaxed_in": "r²SCAN+rVV10", "starting_structure": "a measured one from the Crystallography Open Database"}, "values": {"refractive_index_at_long_wavelengths": 1.75, "electronic_permittivity": 3.05, "refractive_index_at_589_nm": 1.78, "refractive_index_at_589_nm_by_polarisation": {"nearly perpendicular to the bc plane": 1.6, "along b": 1.84, "at 7° from c": 1.87}, "birefringence_at_long_wavelengths": 0.251, "birefringence_at_589_nm": 0.269, "abbe_number": 35, "onset_of_direct_absorption_at_1_per_μm_eV": 5.29, "onset_above_band_gap_eV": 0.08, "onset_of_direct_absorption_at_10_per_μm_eV": 5.41, "direct_absorption_at_589_nm_per_μm": 0, "efficiency_of_an_ideal_solar_cell_0.5_μm_thick_by_direct_absorption_percent": 0.0}, "ground_state": {"method": "r²SCAN+rVV10", "program": "dft", "energy_above_hull_meV_per_atom": 301, "magnetic_order": "none"}, "notes_on_the_results": {"notes": ["Every transition is moved up by 0.88 eV, which makes the least direct gap 5.29 eV, as in HSE06. The band gap in HSE06 is 5.22 eV, and without phonons nothing is absorbed between the two.", "The transition across r²SCAN+rVV10's least direct gap, at a point near k = (0.11, 0, −0.57), is weak: its Kane energy 2|p|²/m is 0.34 eV, as a mean over polarisations. That is summed over the 2 transitions within about 0.03 eV of the lowest. The first transition at that point whose mean Kane energy is 1 eV or more lies 1.39 eV higher.", "Some polarisation reaches 1 per μm at 5.29 eV, and at 5.41 eV all of them do, a spread of 0.12 eV. The first polarisation lies along b and the last at 38° from a, 90° apart.", "Up to 12 eV, the mean ε₂, smoothed by 0.1 eV, has peaks of 1.9 at 5.6 eV, 4.3 at 6.9 eV, 3.9 at 8.3 eV and 5.6 at 10.3 eV.", "The remaining notes are on the crystal's structure and ground state.", "Its volume ends 6% smaller than in the measured structure from which it began. The calculation leaves out thermal and zero-point expansion."]}, "run_times": {"this_property": ["HSE06 single point with band energies (36 atoms, 12 k-points, bands at 5 k-points): 13 s on 16 vCPUs (AMD EPYC).", "r²SCAN+rVV10 single point with independent-particle optics (36 atoms, 48 k-points, 163 bands, k·p interpolation between the k-points): 19 s on 16 vCPUs (AMD EPYC).", "r²SCAN+rVV10 single point with independent-particle optics (36 atoms, 48 k-points, 1 k-point for the optics, 59 empty bands): 13 s on 16 vCPUs (AMD EPYC).", "Together these used 12 vCPU-minutes."]}}